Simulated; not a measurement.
{"material": "amorphous Hf₅₄Ti₂₂Nb₁₃Al₁₁ oxide", "family": "optical oxide films and glasses", "design": {"base": "Hf", "second": "Nb", "second_percent": 13, "third": "Ti", "third_percent": 22, "fourth": "Al", "fourth_percent": 11}, "nominal_atomic_percent": {"Al": 3.65, "Hf": 17.94, "Nb": 4.32, "O": 66.78, "Ti": 7.31}, "method": "One cell of this glass, which learned potentials quenched from the melt and DFT then relaxed. One cell's values scatter about the glass's. Springs kept the hot anions from pairing. So fast a quench leaves more disorder than a real glass has, and the composition may really crystallise or unmix. VASP then calculated the cells in r²SCAN+rVV10 at one k-point, without spin. A cell counts as relaxed if no force is over 0.15 eV/Å. A learned potential proposes how the ions follow a strain or a field, and directions in which it slides are pinned. That can leave one cell's modulus a fifth too high. The moduli are Voigt's averages, an upper bound. Neighbours are counted within 1.32 times the cation's usual distance to its three nearest anions, and their means are over the cations. The mean bond length averages each kind of bond's median. The formation energy is from the elements' crystals and molecules, whose runs had their own cutoff and k-meshes, with no correction. The electrons' responses are plain r²SCAN's. The spectrum is of independent electrons on a finer mesh, with the empty bands raised by HSE06's shift. Tauc's line is fitted where α is 30,000 to 200,000 per cm, and no gap is given where it ends well below the cells' lowest transitions. The index is at 633 nm, from ε∞ in a finite field, with that spectrum's dispersion.", "check_against_measurements": {"summary": "Against measurements on dense films and bulk glasses of oxides and oxynitrides, this method's mean error, and its root-mean-square error in a change, were: density 1% low and 5% (45 cases); Young's modulus 18% low and 21% (29 cases); index 1% high and 3% (34 cases); dielectric constant κ 3% low and 37% (76 cases); Tauc gap 13% low and 23% (31 cases, and 1 with no value). Over amorphous materials of all sorts, they were 1% high and 2% for 50 bond lengths, and 1% high and 13% for 53 coordination numbers. No formation energy or thermal conductivity was compared.", "properties": {"density": {"bar": "met", "least_change_taken_as_resolved": "12%"}, "Young's modulus": {"bar": "missed, with an error in a change of 21% (23% among films), against a bar of 11% and 64% for predicting no change", "least_change_taken_as_resolved": "26%"}, "refractive index": {"bar": "missed, with an error in a change of 4.1% among films, against a bar of 3.5% and 19% for predicting no change", "least_change_taken_as_resolved": "7%"}, "dielectric constant κ": {"bar": "missed, with an error in a change of 37% (45% among films), against a bar of 15% and 90% for predicting no change", "least_change_taken_as_resolved": "57%"}, "Tauc gap": {"bar": "missed, with an error in a change of 23%, against a bar of 9% and 39% for predicting no change", "least_change_taken_as_resolved": "26%"}, "mean bond length": {"bar": "missed, with an error in a change of 2.7% among films, against a bar of 2% and 22% for predicting no change", "least_change_taken_as_resolved": "4%"}, "mean coordination number": {"bar": "missed, with an error in a change of 13% (15% among films), against a bar of 10% and 69% for predicting no change", "least_change_taken_as_resolved": "17%"}}}, "atoms_in_the_cell": {"Al": 4, "Hf": 18, "Nb": 4, "O": 66, "Ti": 7}, "density_g_per_cm3": 7.257, "youngs_modulus_gpa": 146.506, "mean_coordination": 6.152, "mean_bond_length_angstrom": 2.045, "formation_energy_ev_per_atom": -3.464, "static_dielectric_constant": 23.832, "refractive_index": 2.173, "tauc_gap_ev": 4.311, "bulk_modulus_gpa": 139.478, "shear_modulus_gpa": 55.288, "electronic_dielectric_constant": 4.534, "hse06_gap_between_levels_at_gamma_ev": 4.263, "failures": [], "structure_from_the_learned_potential": {"cubic_cell_side_angstrom": 10.535, "positions_angstrom": {"Al": [[8.053, 9.804, 0.705], [4.262, 1.447, 10.035], [0.593, 7.854, 6.127], [5.991, 5.653, 8.287]], "Hf": [[5.187, 8.583, 9.007], [10.344, 4.596, 0.872], [2.108, 9.978, 3.854], [7.04, 7.025, 0.803], [10.008, 1.36, 0.059], [2.589, 6.815, 3.912], [7.333, 0.731, 8.051], [9.21, 6.289, 3.874], [4.93, 2.956, 7.496], [10.379, 0.395, 6.756], [3.638, 4.854, 0.92], [2.774, 9.802, 7.272], [5.796, 6.096, 3.534], [2.178, 2.07, 1.69], [10.044, 2.737, 3.812], [3.68, 6.637, 6.752], [7.463, 7.724, 6.553], [8.608, 9.918, 4.184]], "Nb": [[8.011, 4.163, 6.561], [6.794, 2.556, 3.485], [7.098, 3.886, 0.243], [5.184, 10.327, 5.247]], "O": [[7.14, 9.962, 2.312], [2.335, 8.324, 5.531], [0.796, 9.2, 7.366], [8.604, 1.256, 3.505], [2.706, 5.454, 5.465], [0.209, 10.043, 4.748], [0.152, 2.277, 1.877], [1.822, 4.201, 1.6], [9.786, 10.24, 1.235], [8.742, 8.111, 0.571], [8.476, 0.142, 6.333], [0.019, 1.983, 5.624], [2.087, 10.48, 1.906], [1.251, 6.538, 7.313], [9.609, 5.035, 5.75], [6.767, 2.537, 1.614], [5.648, 1.234, 3.979], [3.225, 0.259, 5.457], [8.236, 5.377, 0.233], [5.789, 4.066, 3.677], [6.417, 9.083, 0.123], [9.554, 4.448, 2.895], [7.74, 5.86, 7.64], [7.641, 6.234, 2.591], [0.183, 5.937, 9.884], [4.305, 9.603, 3.528], [1.861, 1.111, 7.183], [3.88, 2.839, 0.758], [5.846, 6.758, 9.691], [4.505, 7.011, 4.843], [5.755, 1.544, 9.063], [8.13, 3.268, 4.771], [9.328, 7.968, 5.954], [9.342, 8.32, 3.218], [7.329, 6.378, 5.0], [6.796, 9.194, 5.055], [4.714, 9.354, 6.837], [3.976, 8.521, 0.443], [3.692, 2.87, 5.945], [1.363, 3.641, 7.214], [8.866, 3.055, 0.239], [1.225, 8.467, 10.499], [1.658, 8.247, 2.827], [3.395, 2.529, 8.81], [6.19, 4.137, 6.368], [8.156, 2.678, 7.625], [10.444, 6.483, 1.883], [6.225, 4.037, 9.12], [4.422, 0.396, 0.968], [0.633, 6.605, 4.689], [2.83, 5.909, 10.033], [5.594, 7.151, 7.319], [3.753, 5.792, 2.67], [10.343, 1.267, 8.581], [5.793, 5.044, 1.137], [2.05, 1.6, 3.71], [8.207, 0.488, 9.916], [5.65, 7.655, 2.202], [1.726, 1.106, 10.388], [1.213, 3.777, 4.562], [3.198, 7.942, 8.307], [3.623, 10.329, 9.134], [4.327, 5.036, 7.772], [0.669, 3.337, 9.95], [6.982, 9.219, 8.053], [5.818, 1.175, 6.553]], "Ti": [[5.339, 9.51, 1.835], [10.423, 8.241, 1.564], [2.662, 9.703, 0.291], [1.512, 6.882, 9.305], [2.097, 2.299, 5.529], [0.965, 4.972, 6.014], [1.504, 2.452, 8.663]]}}, "structure_relaxed_by_dft": {"cubic_cell_side_angstrom": 10.517, "positions_angstrom": {"Al": [[8.033, 9.791, 0.714], [4.263, 1.441, 10.019], [0.599, 7.841, 6.101], [5.978, 5.659, 8.281]], "Hf": [[5.173, 8.579, 8.994], [10.323, 4.587, 0.862], [2.103, 9.95, 3.85], [7.037, 6.998, 0.797], [9.989, 1.361, 0.062], [2.597, 6.785, 3.902], [7.332, 0.733, 8.04], [9.185, 6.287, 3.882], [4.941, 2.963, 7.502], [10.358, 0.392, 6.728], [3.624, 4.861, 0.91], [2.759, 9.783, 7.288], [5.792, 6.079, 3.533], [2.2, 2.062, 1.674], [10.024, 2.761, 3.797], [3.679, 6.642, 6.73], [7.453, 7.728, 6.552], [8.555, 9.913, 4.148]], "Nb": [[7.996, 4.174, 6.55], [6.773, 2.539, 3.49], [7.072, 3.849, 0.231], [5.153, 10.288, 5.249]], "O": [[7.136, 9.938, 2.328], [2.34, 8.299, 5.522], [0.789, 9.178, 7.351], [8.581, 1.28, 3.507], [2.712, 5.44, 5.456], [0.215, 10.014, 4.745], [0.172, 2.269, 1.888], [1.824, 4.204, 1.597], [9.761, 10.225, 1.258], [8.718, 8.103, 0.576], [8.448, 0.134, 6.311], [0.044, 1.969, 5.584], [2.008, 10.452, 1.901], [1.249, 6.527, 7.282], [9.595, 5.016, 5.718], [6.754, 2.526, 1.616], [5.635, 1.216, 4.022], [3.21, 0.242, 5.467], [8.208, 5.349, 0.234], [5.76, 4.045, 3.653], [6.393, 9.097, 0.135], [9.56, 4.47, 2.877], [7.723, 5.849, 7.634], [7.624, 6.216, 2.59], [0.157, 5.918, 9.833], [4.282, 9.577, 3.525], [1.849, 1.104, 7.167], [3.883, 2.857, 0.727], [5.828, 6.759, 9.681], [4.503, 7.011, 4.832], [5.781, 1.567, 9.091], [8.112, 3.303, 4.731], [9.321, 7.927, 5.945], [9.326, 8.304, 3.229], [7.315, 6.367, 5.001], [6.775, 9.162, 5.047], [4.697, 9.319, 6.85], [3.97, 8.528, 0.474], [3.689, 2.868, 5.946], [1.34, 3.636, 7.206], [8.863, 3.056, 0.254], [1.219, 8.446, 10.478], [1.658, 8.22, 2.823], [3.395, 2.506, 8.779], [6.183, 4.106, 6.312], [8.152, 2.666, 7.593], [10.426, 6.488, 1.851], [6.216, 4.042, 9.069], [4.348, 0.423, 1.004], [0.637, 6.589, 4.67], [2.806, 5.921, 10.01], [5.592, 7.147, 7.305], [3.774, 5.781, 2.662], [10.32, 1.272, 8.561], [5.79, 5.03, 1.117], [2.145, 1.591, 3.685], [8.199, 0.488, 9.91], [5.644, 7.642, 2.197], [1.732, 1.088, 10.362], [1.23, 3.77, 4.533], [3.19, 7.928, 8.304], [3.649, 10.313, 9.128], [4.33, 5.029, 7.746], [0.683, 3.309, 9.953], [6.976, 9.203, 8.054], [5.793, 1.149, 6.584]], "Ti": [[5.306, 9.477, 1.822], [10.413, 8.246, 1.584], [2.626, 9.7, 0.308], [1.482, 6.878, 9.269], [2.118, 2.283, 5.493], [0.968, 4.957, 5.991], [1.502, 2.44, 8.636]]}}, "run_times": ["melt and quench on the learned potential PET-MAD-S 1.6 (with VASP's single points, to correct its pressure), 6 runs (99 to 102 atoms): 7,617 to 13,079 s each on 4 vCPUs (AMD EPYC).", "r²SCAN+rVV10 relaxation in VASP, 6 runs (99 to 102 atoms): 517 to 1,448 s each on 16 vCPUs (AMD EPYC, Intel Xeon).", "r²SCAN response to a field in VASP, 4 runs (99 to 102 atoms): 1,097 to 2,715 s each on 16 vCPUs (AMD EPYC, Intel Xeon).", "r²SCAN+rVV10 force constants in VASP, 4 runs (99 to 102 atoms): 954 to 1,512 s each on 16 vCPUs (AMD EPYC).", "r²SCAN+rVV10 elastic constants in VASP, 6 runs (99 to 102 atoms): 925 to 2,145 s each on 16 vCPUs (AMD EPYC).", "HSE06 levels in VASP, 4 runs (99 to 102 atoms): 292 to 389 s each on 16 vCPUs (AMD EPYC).", "r²SCAN optical spectrum in VASP, 4 runs (99 to 102 atoms): 884 to 1,687 s each on 16 vCPUs (AMD EPYC)."]}